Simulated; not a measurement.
{"formula": "Ba3MnNb2O9", "space_group": "P-3m1", "property": "thermal expansion", "method": {"name": "the quasi-harmonic approximation to first order (Grüneisen's relation), by finite displacements in r²SCAN+U", "program": "The DFT code for the forces and stresses, with our own scripts for the phonons and their sums", "known_error": "In our test of r²SCAN on 31 insulators without moments, mostly simple and all bonded in three dimensions, the mean coefficient near 300 K was typically 9% from the measured one, and nine in ten were within 20%, while the seven whose axes were compared, all uniaxial, were typically 1 × 10⁻⁶/K off along an axis and 4 at worst, which a crystal that expands more may exceed."}, "notes": ["The phonons are frozen waves at 2 special wavevectors, in supercells of up to 60 atoms, with the crystal pulled and pushed by up to 0.8%.", "The modes and the stiffness are kept as at 0 K, so above 300 K a real crystal's coefficient usually rises further than these do.", "The full quasi-harmonic approximation, which lets the crystal soften as it swells, tends to overshoot in insulators. Here the full approximation takes each frequency as a straight line in the strain. In our test on seven cubic crystals, a fifth to a third of its rise over the first-order value came from that simplification.", "The listed modes are at the volume of 0 K, and their Grüneisen parameters are for pressure from all sides. A single mode's is less sure than a group's, above all at a low frequency.", "Left out are defects, melting and other changes of phase, and any anharmonicity beyond the modes' shift with strain.", "The spins are held in their order of 0 K at every temperature, so the change of volume as that order is lost, as in Invar, is left out too, as is their heat capacity.", "Heat's excitation of an ion's low-lying d or f levels isn't calculated, so where such levels are unequally filled the axes can be far off.", "A mean coefficient is over the directions, and at one temperature unless a range is named. The bulk moduli are Reuss's bound. Those at 0 and 300 K are the static lattice's at those temperatures' volumes, so they have only the softening that comes from swelling. The modes are grouped by frequency, and their Grüneisen parameters are weighted by heat capacity. Those, the thermal pressures and any compliances are at the volume of 0 K with zero-point motion, and the mean coefficient is the thermal pressure over three times the modulus there.", "Wavevectors q are in the reciprocal axes of the conventional cell.", "The remaining notes are on the crystal's structure and ground state.", "In our tests on oxides of divalent Mn or Ni, the gap in r²SCAN with a U was mostly too narrow, by up to 1.8 eV.", "r²SCAN+U can choose the wrong magnetic order, or give one to a crystal that really has none."], "structure": {"cell": {"a": 5.831, "c": 7.169}, "sites": [["Ba", "1a", 0, 0, 0], ["Ba", "2d", "1/3", "2/3", 0.3339], ["Mn", "1b", 0, 0, 0.5], ["Nb", "2d", "1/3", "2/3", 0.8252], ["O", "3e", 0.5, 0, 0], ["O", "6i", 0.1739, 0.8261, 0.6791]], "relaxed_in": "r²SCAN+U (U = 1.7 eV on Mn)", "starting_structure": "a measured one from the Crystallography Open Database"}, "values": {"mean_linear_expansion_at_300_K_1e-6_per_K": 9.9, "expansion_by_axis_at_300_K_1e-6_per_K": {"a": 10.3, "b": 10.3, "c": 9.2}, "thermal_pressure_by_axis_at_300_K_MPa_per_K": {"a": 4.2, "b": 4.2, "c": 4.0}, "compliances_at_0_K_per_TPa": {"S11 + S12": 3.53, "S13": -1.13, "S33": 4.65}, "mean_linear_expansion_by_temperature_1e-6_per_K": {"100 K": 6.3, "200 K": 8.8, "300 K": 9.9, "400 K": 10.4, "500 K": 10.7, "700 K": 11.0, "1000 K": 11.2, "1300 K": 11.3}, "mean_linear_expansion_from_300_to_1000_K_1e-6_per_K": 10.8, "fully_quasi_harmonic_expansion_at_300_K_1e-6_per_K": 10.5, "mean_gruneisen_parameter_at_300_K": 1.7, "mean_frequency_by_third_of_the_modes_cm-1": {"lowest": 108, "middle": 239, "highest": 521}, "gruneisen_parameter_by_third_of_the_modes": {"lowest": 2.4, "middle": 1.4, "highest": 1.1}, "part_of_mean_expansion_by_third_of_the_modes_1e-6_per_K": {"lowest": 5.5, "middle": 2.9, "highest": 1.5}, "thermal_pressure_at_300_K_MPa_per_K": 4.1, "zero_point_swelling_percent_of_volume": 0.57, "volume_at_300_K_Å3_per_atom": 14.24, "density_at_300_K_g_per_cm3": 6.19, "static_bulk_modulus_GPa": 142, "bulk_modulus_at_0_K_GPa": 139, "bulk_modulus_at_300_K_GPa": 135, "heat_capacity_at_constant_pressure_at_300_K_J_per_K_mol_atoms": 21.0, "specific_heat_at_300_K_J_per_g_K": 0.395, "calculated_wavevectors": [{"at": "q = (1/4, 0, 0)", "percent_of_zone": 50.0, "modes_as_cm-1_and_gruneisen_parameter": [[51, 2.3], [51, 2.4], [85, 2.6], [87, 2.5], [90, 2.7], [91, 2.7], [95, 2.6], [101, 2.5], [101, 2.3], [121, 1.7], [131, 3.0], [133, 2.8], [145, 2.7], [152, 0.9], [155, 2.4], [163, 1.4], [170, 3.4], [174, 1.98], [188, 0.95], [189, 1.98], [200, 2.8], [211, 2.33], [229, 0.53], [240, 0.68], [254, 0.54], [262, 0.87], [267, 1.16], [304, 0.68], [316, 0.49], [348, 0.39], [355, 0.29], [381, 0.26], [384, 0.47], [413, 0.49], [420, 0.55], [426, 0.56], [468, 1.89], [489, 2.19], [502, 2.08], [552, 1.65], [586, 1.45], [589, 1.44], [722, 1.06], [772, 0.96], [775, 1.12]]}, {"at": "q = (1/4, 1/4, 0)", "percent_of_zone": 50.0, "modes_as_cm-1_and_gruneisen_parameter": [[70, 3.4], [74, 2.7], [84, 2.6], [86, 2.9], [89, 2.6], [90, 2.7], [91, 2.8], [95, 2.8], [107, 2.5], [135, 2.0], [141, 1.7], [144, 1.1], [149, 1.7], [152, 1.8], [153, 3.0], [178, 2.35], [187, 2.1], [193, 3.04], [195, 1.46], [202, 1.98], [211, 1.14], [226, 0.95], [242, 2.48], [242, 0.95], [252, 1.05], [280, 0.92], [291, 0.57], [314, 0.48], [323, 0.31], [331, 0.5], [348, 0.23], [367, 0.34], [367, 0.1], [421, 0.54], [424, 0.67], [435, 0.59], [462, 1.99], [482, 2.28], [484, 2.1], [565, 1.51], [581, 1.47], [601, 1.38], [733, 1.03], [762, 1.02], [766, 1.1]]}]}, "measured": ["Measured: density 6.337 g/cm³ (perovskite, theoretical density from lattice constants).", "Measured: volume 13.93 Å³/atom (diffraction)."], "ground_state": {"method": "r²SCAN+U", "program": "dft", "energy_above_hull_meV_per_atom": 0, "magnetic_order": "antiferromagnetic"}, "notes_on_the_results": {"notes": ["As a check, a set that samples the zone more coarsely (one special wavevector, in a supercell of 30 atoms) gives a mean coefficient of 9.9 × 10⁻⁶/K and a mean Grüneisen parameter of 1.70, both at 300 K. Along an axis the two sets' coefficients differ by up to 0.3 × 10⁻⁶/K. Both sets were chosen by the learned potential PET-OMat, which gives 12.5 × 10⁻⁶/K for the mean coefficient at 300 K, on a structure that the potential relaxed and DFT didn't.", "In the coarser set of wavevectors, the Grüneisen parameters of the groups of modes differ by up to 0.07, and their mean frequencies by up to 3%.", "No mode at these wavevectors has a negative Grüneisen parameter.", "In DFT the crystal has no imaginary mode at the wavevectors that were calculated for these numbers, near the volume that zero-point motion gives it. It is stable throughout the zone in the learned potential PET-OMat, on a structure that the potential relaxed and DFT didn't.", "A separate calculation of its harmonic spectrum, by frozen waves, found no imaginary mode at its own wavevectors."]}, "run_times": {"this_property": ["The learned potential PET-OMat, relaxation, and quasi-harmonic phonons in supercells (15-atom unit cell): 1.8 min on 4 vCPUs (AMD EPYC).", "r²SCAN+U single point, 196 runs (spin-polarised): from 20 s (30 atoms, 60 k-points) to 3.3 min (60 atoms, 32 k-points) on 16 vCPUs, summing to 5.1 h.", "Together these used 82 vCPU-hours."]}}